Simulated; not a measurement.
{"formula": "Rb4TlF5", "space_group": "I4", "property": "relaxed structure and formation energy", "method": {"name": "r²SCAN", "program": "our DFT code", "known_error": "On oxides and halides in our tests, it missed measured formation enthalpies by 0.07 eV per atom and volumes by 1% on average. Its competing phases and elements may have used any of our builds. Put on one zero, their energies agreed within 0.13 meV per atom in nine of ten, but about one magnetic run in fifty ended in another state."}, "notes": ["The values with spin–orbit coupling rest on a further run, with no atom moved. All the others leave it out. In our tests on six compounds, our DFT code and VASP differed by 0.01 eV per atom on average in the coupling's effect on the formation energy.", "The hull is built from a list of measured and predicted phases of these elements, in the same method. Most of those were relaxed by a learned potential and then loosely by DFT, which in a few left the potential's cell as it was.", "Without spin–orbit coupling, which lowers free atoms of Tl, Pb, Bi and Po, the cohesive energy is too high.", "A label such as F1 counts that element's sites, in the structure's order.", "The formation energy is relative to bcc Rb, hcp Tl and F₂ molecules.", "Our list of phases has no other structure of this formula, so none was compared.", "Without spin–orbit coupling, the gap in r²SCAN of a halide of Tl or Pb is typically about 10% too narrow.", "With spin–orbit coupling a gap in r²SCAN is usually too narrow, so it needn't be nearer the real one than the gap without."], "values": {"formation_energy_eV_per_atom": -2.667, "energy_above_hull_meV_per_atom": 6, "cohesive_energy_eV_per_atom": 3.61, "band_gap_eV": 5.01, "gap_is_direct": false, "least_direct_gap_eV": 5.15, "density_g_per_cm3": 4.79, "volume_Å3_per_atom": 22.24, "magnetic_order": "none", "formation_energy_with_spin_orbit_eV_per_atom": -2.65, "band_gap_with_spin_orbit_eV": 4.65, "least_direct_gap_with_spin_orbit_eV": 4.69, "dimensions_of_bonding": 3, "is_polar": true, "nearest_neighbours_Å": {"Tl–F": 2.42, "Rb–F": 2.8}, "neighbours": {"Rb": "6 F at 2.80 to 2.86 Å [RbF₆ octahedron, angles 80 to 100°]", "Tl": "5 F (1 at 2.42 and 4 at 2.79 Å) [TlF₅ square pyramid; 1 more F at 3.26 Å]", "F1": "1 Tl at 2.42 Å and 4 Rb at 2.83 Å", "F2": "1 Tl at 2.79 Å and 5 Rb (2 at 2.80, 2 at 2.82 and 1 at 2.86 Å)"}, "shortest_distances_of_other_pairs_Å": {"Rb–Tl": 3.91, "Rb–Rb": 3.94}, "lowest_mixture_of_other_formulas": [{"formula": "RbF", "space_group": "Fm-3m", "share_of_atoms": 0.8, "formation_energy_eV_per_atom": -2.87, "structure_is_from": "the Materials Project"}, {"formula": "TlF", "space_group": "Pbcm", "share_of_atoms": 0.2, "formation_energy_eV_per_atom": -1.882, "structure_is_from": "the Materials Project"}], "energy_above_that_mixture_meV_per_atom": 6}, "structure": {"cell": {"a": 8.848, "c": 5.681}, "sites": [["Rb", "8c", 0.1006, 0.2983, 0], ["Tl", "2a", 0, 0, 0.5158], ["F", "2a", 0, 0, 0.0904], ["F", "8c", 0.0983, 0.2992, 0.497]], "relaxed_in": "r²SCAN", "before_relaxation": {"source": "a calculated one from the Open Quantum Materials Database", "space_group": "I4", "cell": {"a": 8.733, "c": 5.564}, "sites": [["Rb", "8c", 0.1008, 0.299, 0], ["Tl", "2a", 0, 0, 0.509], ["F", "2a", 0, 0, 0.06], ["F", "8c", 0.0989, 0.2996, 0.499]]}}, "notes_on_the_results": {"notes": ["DFT reaches this structure both by itself and after a learned potential has taken the relaxation's first steps. No distortion of lower symmetry was looked for, except any that an order of spins or orbitals brings, so the crystal may be unstable against one.", "The relaxed crystal is itself among the listed phases, one from OQMD.", "No moments survive from a start with parallel spins.", "The band gap is indirect, from the zone-boundary point k = (0.5, 0.5, 0.5) to the zone-boundary point k = (0.5, 0.5, 0). The least direct gap lies at the zone-boundary point k = (0.5, 0, 0.5). Here k is in the reciprocal axes of the conventional cell."]}, "run_times": {"relaxation_and_ground_state": ["The learned potential PET-MAD, first guess at the structure, which DFT may not use (10 atoms): 14 s on 4 vCPUs (AMD EPYC).", "Our DFT code, r²SCAN single point, 4 runs (10 atoms): from 8 s (32 k-points) to 21 s (180 k-points) on 4 vCPUs, summing to 53 s.", "Our DFT code, r²SCAN relaxation, 2 runs (10 atoms): 15 s (32 k-points, 5 steps) and 16 s (45 k-points, 6 steps) on 4 vCPUs (AMD EPYC).", "Our DFT code, r²SCAN single point with band energies, 2 runs (10 atoms, 45 k-points): 12 s (bands at 18 k-points) and 23 s (bands at 43 k-points) on 4 vCPUs (Intel Xeon).", "Our DFT code, r²SCAN+SOC single point with band energies (10 atoms, 32 k-points, bands at 8 k-points): 20 s on 4 vCPUs (Intel Xeon).", "Our DFT code, r²SCAN+SOC single point with band energies (10 atoms, 32 k-points, with a search for the band edges over many further k-points): 5 s on 16 vCPUs (AMD EPYC).", "Together these used 12 vCPU-minutes."]}}